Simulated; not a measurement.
{"subject": "Diffusion of one Cu adatom on Co(0001) with Au in a quarter of its top layer", "series": ["Adatoms on Co(0001) with Au in a quarter of its top layer, in which the adatom changes", "Cu adatoms on Co(0001), with a solute in a quarter of its top layer, in which the solute changes"], "substrate": "The cell has Au₄Co₆₀ and one adatom, in 10.06 × 10.06 Å at 60°, and is 22.0 Å high. It was cut from the hcp crystal (a = 2.516 Å in RPBE, and r²SCAN+rVV10's c/a of 1.626), with close-packed rows along x, and its lowest 32 atoms are held. The added element's arrangement is a chosen model, p(2×2), and wasn't compared with others, such as mixed, clustered or misfitted ones. In RPBE the slab's moments of over 0.3 μB are all parallel. The clean slab was relaxed in each semilocal method, also from one random shake, which found nothing lower by over 0.02 eV. No other reconstruction was tried, whatever the real face does.", "method": {"RPBE": "Plane-wave PAW in the DFT code, with a cutoff of 420 eV (the middle of a smooth one), 3 × 3 k-points centred on Γ, Gaussian smearing of 0.15 eV extrapolated to zero, and a dipole correction. Spin is collinear, with a free moment. Each site and saddle is converged to 0.03 eV/Å on DFT's own forces, and each saddle's DFT curvature along its path is negative or nearly zero, unless a doubt says otherwise. Forces had an SCF tolerance of 1e-6 eV an atom, which is looser than the default. Each energy had the default, and the program's search for lower electronic states. In a magnetic slab that search keeps the order of the slab's moments.", "r²SCAN+rVV10": "Converged in the same way at its own lattice constant (-2.1%), with a cutoff of 510 eV. Its points began at RPBE's, and it had no search of its own for other sites or paths.", "search": "The learned potential PET-OMat-S v1.0.0, corrected to this case's 12 RPBE points, proposed the structures. From 10 unlike places it found 2 sites and traced 1 path between sites, and 5 exchanges with one surface atom, of which DFT followed the lowest if it came within about 0.6 eV of the hops. Every energy here is DFT's, but which sites a saddle joins, and the stability of each point in other directions, rest on that corrected potential. An exchange that DFT didn't follow can still end far below the adatom's lowest site.", "left_out": "The energies have no zero-point or thermal part, and no spin–orbit coupling. The cell is neutral, and the surface has no defects but those named."}, "known_errors": ["No measurement on a strained, capped, alloyed or partly covered metal was compared. Against 87 measured barriers on flat faces, mostly of metals, r²SCAN+rVV10's median error is 26% (0.08 eV), more often too high than too low, which misses our mark of 20%. Between cases that share an adatom or a substrate and differ by over 0.1 eV, it has the right order in 169 of 186 pairs, with a mean error of 47% of the mean difference. The measurements have errors too, and those of different laboratories sometimes differ severalfold. On the 67 that all three have, the median errors are 25% in r²SCAN+rVV10, 26% in PBEsol and 19% in RPBE.", "Against 26 measured adsorption energies of metal atoms, nearly all on metals, r²SCAN+rVV10's median error is 26% (0.53 eV; always guessing the measured median gives 15%), and it binds too strongly in 21. That misses our mark of 10%.", "A harder search from other starts, begun on another potential, was made for 24 random cases of this sort. It changed none of 31 barriers by over 0.03 eV, and 2 more had a value in only one of the searches. Rearranged structures are only met by chance, and it met one over 0.1 eV below the usual search's lowest in 1 of those cases. In one its lowest site was 1.6 eV (20%) higher.", "In 15 random cases on flat metals, two more layers with a finer k-mesh and more vacuum changed barriers by a mean of 0.01 eV (2% of their mean size) and at most 0.03 eV, and adsorption energies by a mean of 0.04 eV (1% or less of their mean size) and at most 0.14 eV. In 1 case the larger cell gave no barrier. In one more the two cells' lowest sites were unlike structures, 2.8 eV apart.", "In 11 random cases on flat metals, a wider cell changed barriers by a mean of 0.01 eV (3% of their mean size) and at most 0.07 eV, and adsorption energies by a mean of 0.04 eV (1% of their mean size) and at most 0.11 eV. In one more the two cells' lowest sites were unlike structures, 1.1 eV apart."], "meanings": "An adsorption energy is from the clean slab and the free atom, and is negative where the atom binds. A barrier for hopping is the highest saddle on the lowest route that was found from the adatom's lowest site to a copy of it, less that site's energy. A structure counts as rearranged, and not as a site, if an atom of the slab has left its place, or if the adatom lies over 2 Å below where it would touch the slab from above (by covalent radii).", "energies_eV": {"barrier for hopping, in the easiest direction": {"RPBE": 0.273, "r²SCAN+rVV10": 0.282}, "adsorption energy": {"RPBE": -2.627, "r²SCAN+rVV10": -3.564}}, "rates_per_second": {"about": "At 25, 100, 250 and 400 °C, for crossing one copy of that saddle from the site that its barrier counts from, by transition-state theory with no tunnelling or recrossing. Every method takes RPBE's prefactors, which treat the adatom alone, on a held slab, as a quantum harmonic oscillator. The prefactors haven't been checked against measurements, and an error of 0.1 eV in a barrier changes a rate 49-fold at 25 °C and 5.6-fold at 400 °C.", "hopping, in the easiest direction": {"prefactor": "2.5e12, 2.5e12, 2.5e12, 2.5e12 (from vibrations of 2.0, 2.0 and 5.2 THz at the site, and 1.5 and 5.5 THz across the saddle)", "RPBE": "6.1e7, 5.2e8, 5.9e9, 2.3e10", "r²SCAN+rVV10": "4.3e7, 3.9e8, 4.8e9, 2.0e10"}}, "routes_in_RPBE": {"barrier for hopping, in the easiest direction": "Routes of this height span the whole plane. On the corrected potential one of them has 2 moves, of 2.9 and 2.9 Å, and advances by (2.5, 4.4) Å."}, "sites_and_saddles_in_RPBE": {"lowest site": {"place": "an hcp hollow (above an atom of the second layer)", "nearest_neighbours_A": "3 Co at 2.45", "height_over_the_clean_slab's_outermost_atom_A": 1.42, "most_displaced_atom_of_the_slab": "Au, by 0.12 Å", "adatom's_Bader_charge_e": 0.1, "adatom's_Hirshfeld_moment_muB_along_the_top_layer's": 0.07, "change_in_the_work_function_eV": -0.4, "atoms_around_the_adatom_A": "Cu 0.00 0.00 0.00; Co 1.28 -0.74 -1.95; Co -1.28 -0.74 -1.95; Co 0.00 1.48 -1.95; Au 2.51 1.45 -1.30; Au 0.00 -2.89 -1.30; Au -2.51 1.45 -1.30; Co 0.00 0.00 -3.93"}, "saddle of the hop": {"energy_over_the_lowest_site_eV": 0.273, "place": "the site atop an atom", "nearest_neighbours_A": "1 Co at 2.27, 1 Au at 2.81, 1 Au at 2.82", "height_over_the_clean_slab's_outermost_atom_A": 1.57, "most_displaced_atom_of_the_slab": "Au, by 0.24 Å", "adatom's_Bader_charge_e": 0.17, "adatom's_Hirshfeld_moment_muB_along_the_top_layer's": 0.04, "change_in_the_work_function_eV": -0.43, "adatom's_rough_share_of_the_motion_along_the_path": 0.97, "atoms_around_the_adatom_A": "Cu 0.00 0.00 0.00; Co -0.01 -0.01 -2.27; Au 2.47 -0.01 -1.34; Au -2.49 -0.01 -1.34; Co 1.25 2.15 -2.08; Co -1.27 2.15 -2.08; Co 1.24 -2.17 -2.07; Co -1.26 -2.17 -2.07"}, "other site 1": {"energy_over_the_lowest_site_eV": 0.012, "place": "an fcc hollow (above no atom of the second layer)", "nearest_neighbours_A": "3 Co at 2.46", "height_over_the_clean_slab's_outermost_atom_A": 1.42, "most_displaced_atom_of_the_slab": "Au, by 0.13 Å", "adatom's_Bader_charge_e": 0.1, "adatom's_Hirshfeld_moment_muB_along_the_top_layer's": 0.05, "change_in_the_work_function_eV": -0.39, "atoms_around_the_adatom_A": "Cu 0.00 0.00 0.00; Co 0.00 -1.48 -1.96; Co 1.28 0.74 -1.96; Co -1.28 0.74 -1.96; Au 2.50 -1.44 -1.29; Au -2.50 -1.44 -1.29; Au 0.00 2.89 -1.29; Co 1.27 -0.73 -3.91; Co -1.27 -0.73 -3.91; Co 0.00 1.47 -3.91"}}, "clean_surface": {"work_function_eV": {"RPBE": 4.99, "r²SCAN+rVV10": 5.3}, "top_layer's_d_band_centre_from_the_Fermi_level_eV": {"RPBE": {"Au": -3.99, "Co": -1.41}}, "largest_Hirshfeld_moment_of_an_atom_muB": {"RPBE": 1.79, "r²SCAN+rVV10": 1.9}}, "free_atom": {"moment_muB": {"RPBE": 1.0, "r²SCAN+rVV10": 1.0}}, "run_times": ["r²SCAN+rVV10 relaxation of a bulk metal in the DFT code (2 atoms): 14 s on 8 vCPUs (AMD EPYC).", "r²SCAN+rVV10 relaxation of a clean slab (64 atoms): 368 s on 16 vCPUs (AMD EPYC).", "RPBE relaxation of a bulk metal in the DFT code (2 atoms): 13 s on 8 vCPUs (AMD EPYC).", "RPBE relaxation of a clean slab, 2 runs (64 atoms): 35 to 244 s each on 16 vCPUs (AMD EPYC).", "search for sites and paths on the learned potential PET-OMat-S v1.0.0 (65 atoms): 191 s on 8 vCPUs (AMD EPYC).", "RPBE single points that steer the search in the DFT code, 4 runs (65 atoms): 107 to 285 s each on 16 vCPUs (AMD EPYC, AMD EPYC 9755, Intel Xeon).", "search for sites and paths on the learned potential PET-OMat-S v1.0.0, corrected to the DFT points so far, 2 runs (65 atoms): 95 to 241 s each on 8 vCPUs (Intel Xeon).", "RPBE points that settle a minimum, and its search for lower states, in the DFT code, 2 runs (65 atoms): 161 to 184 s each on 16 vCPUs (AMD EPYC, Intel Xeon).", "RPBE points that settle a saddle, and its search for lower states, in the DFT code (65 atoms): 253 s on 16 vCPUs (AMD EPYC).", "RPBE single point of a clean slab, with the search for lower states, in the DFT code (64 atoms): 394 s on 16 vCPUs (AMD EPYC 9755).", "RPBE states of a free atom in the DFT code (1 atoms): 11 s on 8 vCPUs (AMD EPYC).", "RPBE single points for the adatom's vibrations in the DFT code, 2 runs (65 atoms): 336 to 467 s each on 16 vCPUs (AMD EPYC 9755, Intel Xeon).", "r²SCAN+rVV10 single point of a clean slab, with the search for lower states, in the DFT code (64 atoms): 693 s on 16 vCPUs (Intel Xeon).", "r²SCAN+rVV10 states of a free atom in the DFT code (1 atoms): 30 s on 8 vCPUs (AMD EPYC).", "r²SCAN+rVV10 points that settle a minimum, and its search for lower states, in the DFT code, 2 runs (65 atoms): 421 to 763 s each on 16 vCPUs (AMD EPYC, Intel Xeon).", "r²SCAN+rVV10 points that settle a saddle, and its search for lower states, in the DFT code (65 atoms): 1,260 s on 16 vCPUs (AMD EPYC 9755)."]}